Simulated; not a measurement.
{"material": "amorphous C₆₄Si₃₆ at 2.043 g/cm³", "nominal_atomic_percent": {"C": 64.0, "Si": 36.0}, "how_its_cells_were_made": "Learned potentials (NEPs) cooled 6 melts of about 100 atoms (starting temperature 3400 to 3900 K) at 7.5 to 34 K/ps, at the stated density. Of several coolings of each, the amorphous one of lowest energy was annealed by the learned potential PET-MAD. The amorphous ones were 4 from NEP89 and 1 from the NEP fitted to PBEsol. VASP, in r²SCAN+rVV10 without spin, then relaxed each glass's atoms at 0 K. Springs hindered gas molecules from forming while it was hot. The density is an input. So fast a quench leaves far more dangling bonds than a real film has, and the composition may really crystallise or unmix.", "remarks": ["Some of these results are doubtful; see the notes after them."], "cells": 4, "density": {"method": "It's an input.", "g_per_cm3": 2.04}, "pressure": {"method": "The static pressure at that density, in r²SCAN+rVV10 by our DFT code.", "known_error": "It was within 1.5 GPa of VASP's in 19 films. It depends on the quench, and isn't a prediction of a deposited film's stress.", "gpa": -3.0}, "thermal_conductivity": {"method": "Calculated by the harmonic theory of Allen and Feldman, in r²SCAN+rVV10 without spin, by our plane-wave PAW DFT code. That relaxed each cell's atoms again at its volume, to 0.003 eV/Å, and found its force constants by perturbation theory, at 500 eV and the k-point (¼, ¼, ¼). They were interpolated to 4×4×4 wavevectors, with the long-ranged forces of the Born charges. Those forces are left out in cells 1, 2 and 3, where the filled and empty levels at that k-point, which may be a defect's, lie within 0.5 eV, and the levels there are smeared by 0.05 eV. A mode's diffusivity sums its couplings to the others by the heat flux, and we gave that sum's delta function a Gaussian's standard deviation of 1.7 to 1.8 meV, which is four spacings of the lower half of the modes. The modes have Bose–Einstein statistics, and the structure is frozen at every temperature. Anharmonicity, the long free paths of sound waves, any electrons' heat and a film's interfaces are left out.", "known_error": "It failed its check, and can read far too low. For 17 films of silicon nitride, silicon and carbon at room temperature, it gave a median 0.7 of the measured value, and 0.4 to 1.0 for eight in ten. It told them apart no better than one constant does. Hydrogenated silicon came out at a third of the measured value, and a bulk diamond-like carbon at under a tenth. Three carbon films read 0.8 to 1.5 at room temperature, and 0.4 to 0.9 at 100 K.", "numerical_tests": "In tests on ten networks' cells, more k-points moved the value at 300 K by 1% or less, and the Born charges' forces by up to 3%. Twice the atoms raised silicon's by 11%. VASP's force constants, with our own sum, agreed within about 1% in one cell.", "cautions": ["Some of these results are doubtful; see the notes after them."], "at_300_k_w_per_m_k": 0.861, "its_standard_error_over_the_cells": 0.02, "by_cell_at_300_k_w_per_m_k": {"1": 0.834, "2": 0.845, "3": 0.848, "4": 0.916}, "thermal_diffusivity_at_300_k_mm2_per_s": 0.537, "by_temperature_w_per_m_k": {"100 K": 0.369, "150 K": 0.562, "200 K": 0.699, "250 K": 0.794, "300 K": 0.861, "400 K": 0.944, "500 K": 0.992, "600 K": 1.02}, "notes_on_the_results": {"cautions": ["In cells 3 and 4, halving or doubling the Gaussian changes the value at 100 K by 10 to 13%."]}}, "minimum_thermal_conductivity": {"method": "Cahill and Pohl's formula, for comparison, with the speeds of sound from Voigt's averages of VASP's r²SCAN+rVV10 elastic constants. For those a learned potential proposed how the ions follow a strain.", "known_error": "For 17 films, the value at 300 K was a median 0.75 of the measured one, and 0.55 to 1.5 for eight in ten. It told them apart no better than one constant does.", "longitudinal_and_transverse_speeds_km_per_s": [8.79, 5.26], "at_300_k_w_per_m_k": 1.3, "at_high_temperature_w_per_m_k": 1.8}, "thermodynamics": {"method": "Our harmonic sums over the same r²SCAN+rVV10 modes of our DFT code, at constant volume.", "known_error": "They weren't checked against measurements. They leave out anharmonicity, expansion, the glass transition and the configurational entropy.", "heat_capacity_j_per_g_k": {"100 K": 0.216, "150 K": 0.388, "200 K": 0.544, "250 K": 0.676, "300 K": 0.785, "400 K": 0.949, "500 K": 1.06, "600 K": 1.14}, "vibrational_entropy_at_300_k_j_per_k_and_mole_of_atoms": 11.3, "zero_point_energy_mev_per_atom": 115.0}, "vibrations": {"method": "Our sums over the same harmonic r²SCAN+rVV10 modes and Allen–Feldman diffusivities of our DFT code, with the cells pooled. A participation ratio is 1 where all atoms share a mode's energy equally.", "known_error": "They weren't checked against measurements. In four cells of various glasses, VASP's wavenumbers agreed within about 5 cm⁻¹ (root mean square). So small a cell describes the lowest band poorly, and overstates a localised mode's participation ratio.", "columns": ["per cent of the modes", "their mean diffusivity in mm²/s", "per cent of the conductivity at 300 K", "their mean participation ratio at Γ", "per cent of the infrared intensity at Γ, by the Born charges of cell 4"], "by_wavenumber_per_cm": {"0 to 200": [10.7, 0.986, 33.8, 0.32, 1.2], "200 to 400": [24.6, 0.646, 44.8, 0.41, 4.6], "400 to 600": [21.6, 0.347, 16.3, 0.35, 13.9], "600 to 800": [17.6, 0.157, 4.0, 0.2, 28.3], "800 to 1000": [9.1, 0.095, 0.8, 0.11, 10.8], "1000 to 1200": [4.6, 0.092, 0.2, 0.1, 11.2], "1200 to 1400": [6.2, 0.054, 0.1, 0.11, 11.4], "1400 to 1600": [4.6, 0.037, 0.0, 0.09, 8.5], "1600 to 1800": [0.3, 0.001, 0.0, 0.02, 0.0], "1800 to 2000": [0.4, 0.004, 0.0, 0.02, 10.2], "2000 to 2200": [0.2, 0.0, 0.0, 0.02, 0.0]}}, "notes_on_the_results": {"remarks": ["1 of the 6 melts ended with crystallites or stacked layers, and is left out.", "At this density 1 of the 6 melts ended with a large hole, or with no network that runs through the cell in all three directions, and is left out.", "The cells that count have small voids, as 3% of their volume lies over 2.5 Å from any atom."]}, "run_times": ["r²SCAN+rVV10 relaxation, perturbation theory and Allen–Feldman sums in our DFT code, 3 runs (100 atoms): 586 to 645 s each on 16 vCPUs (AMD EPYC).", "r²SCAN+rVV10 relaxation, perturbation theory with a field and Allen–Feldman sums in our DFT code (100 atoms): 595 s on 16 vCPUs (AMD EPYC)."]}